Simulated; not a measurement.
{"material": "amorphous Mg₀.₈Ba₀.₂O₁ on monolayer WS₂", "family": "amorphous insulators on monolayer channels", "design": {"channel": "WS2", "host": "Mg", "guest": "Ba", "share": 0.2, "nitrogen": 0}, "what": "one cell of amorphous Mg₀.₈Ba₀.₂O₁", "formula": "Ba12Mg48O60", "method": "Quenched from the melt with the learned potential PET-MAD, which also gave the vibrations, and relaxed with its cell in r²SCAN (our DFT code). The gap with vibrations is from one snapshot, so its difference from the gap at rest is noisy. A gap is at Γ. It passes over one filled level for every 20 anions, and up to as many empty ones that are spread over fewer than ten atoms. The optical permittivity is from r²SCAN in VASP.", "check_against_measurements": {"summary": "This method failed its check, against 20 barriers for holes by photoemission on MoS₂ and WS₂ of one or more layers. A change of insulator was 1.31 eV off (root mean square), where 0.5 was allowed and predicting no change gives 1.28. The values were 1.0 eV off, and the worst, one each of TiO₂ and ZnO, 2.5 eV. Three changes of channel on silica were 0.95 eV off, against 0.57. Six conduction edges by internal photoemission were from 0.4 eV too low to 1.4 eV too high. These figures are from before hydrogen was tethered to the anions in the melt. The channel's gap, which the barrier for electrons subtracts, is unchecked, as are the density, the permittivity and the bonds.", "properties": {}}, "caveats": ["By our own rule, a cell is partly crystallised if its cations' strongest Bragg peak is over half a perfect crystal's. Glassy ones have 0.15 to 0.4 of it, and some lie between.", "The hybrid's gaps of these glasses can miss those of real films by about 2 eV either way. Silica's is 9.9 eV against a measured 8.9 (Afanas'ev and Stesmans, 2000)."], "quench_ps": 13.8, "partly_crystallised": false, "density_g_cm3": 3.608, "optical_permittivity_zz": 3.068, "gap_ev": {"r2scan": 3.193, "hse06": 4.104, "dielectric_dependent_pbe0": 5.505, "dielectric_dependent_pbe0_with_vibrations": 5.095}, "cations": {"Ba": {"anions_around": 5.75, "median_bond_angstrom": 2.753}, "Mg": {"anions_around": 4.146, "median_bond_angstrom": 1.987}}, "largest_force_left_ev_angstrom": 0.047, "structure_from_learned_potential": {"lattice_angstrom": [[12.005, 0.0, 0.0], [0.0, 12.005, 0.0], [0.0, 0.0, 12.005]], "sites_fractional": [["Mg", 0.3307, 0.3222, 0.266], ["Mg", 0.8567, 0.8525, 0.1453], ["Mg", 0.5406, 0.9444, 0.088], ["Ba", 0.973, 0.6357, 0.8208], ["Mg", 0.1442, 0.2, 0.636], ["O", 0.485, 0.0928, 0.4701], ["O", 0.4995, 0.8343, 0.2063], ["O", 0.3035, 0.1431, 0.8936], ["Mg", 0.1143, 0.1598, 0.3595], ["Mg", 0.2933, 0.1746, 0.0662], ["O", 0.316, 0.8757, 0.8761], ["Mg", 0.3779, 0.2113, 0.4692], ["O", 0.9048, 0.3148, 0.6074], ["O", 0.7062, 0.915, 0.1102], ["Mg", 0.3229, 0.0652, 0.7303], ["Mg", 0.7815, 0.8706, 0.4446], ["O", 0.1135, 0.9797, 0.9764], ["Mg", 0.056, 0.0231, 0.1291], ["O", 0.0813, 0.2292, 0.7886], ["Mg", 0.3709, 0.7458, 0.1665], ["O", 0.6469, 0.1302, 0.2573], ["O", 0.0409, 0.1336, 0.515], ["O", 0.3841, 0.4029, 0.7251], ["Mg", 0.1776, 0.859, 0.7942], ["O", 0.7847, 0.5266, 0.9433], ["O", 0.3509, 0.632, 0.0419], ["Mg", 0.8182, 0.665, 0.3143], ["O", 0.6638, 0.6978, 0.3034], ["Mg", 0.5232, 0.3231, 0.0271], ["O", 0.2992, 0.1653, 0.6071], ["O", 0.5472, 0.2202, 0.8996], ["Mg", 0.1452, 0.7635, 0.2498], ["Mg", 0.7479, 0.3252, 0.5659], ["O", 0.128, 0.2017, 0.0816], ["O", 0.2432, 0.8406, 0.132], ["O", 0.8883, 0.9205, 0.565], ["O", 0.8309, 0.1055, 0.732], ["O", 0.6248, 0.9102, 0.4704], ["Ba", 0.2267, 0.3731, 0.8772], ["Mg", 0.5215, 0.3541, 0.8026], ["O", 0.8266, 0.7165, 0.4737], ["Mg", 0.9748, 0.7598, 0.5335], ["Mg", 0.2731, 0.9443, 0.0119], ["Mg", 0.7624, 0.6897, 0.9753], ["Mg", 0.4702, 0.9463, 0.5349], ["Mg", 0.1451, 0.1043, 0.8732], ["Ba", 0.3446, 0.0013, 0.2878], ["Ba", 0.1712, 0.9456, 0.5261], ["Mg", 0.2591, 0.4423, 0.6264], ["O", 0.0968, 0.6451, 0.1346], ["O", 0.0143, 0.8625, 0.1611], ["Mg", 0.551, 0.789, 0.3768], ["O", 0.4567, 0.9686, 0.6956], ["Ba", 0.5005, 0.5716, 0.6547], ["O", 0.742, 0.4474, 0.4608], ["O", 0.0262, 0.296, 0.3277], ["Mg", 0.9958, 0.912, 0.3194], ["Ba", 0.1071, 0.5267, 0.3868], ["O", 0.1401, 0.7368, 0.8969], ["O", 0.8331, 0.6938, 0.1277], ["O", 0.1119, 0.0185, 0.2902], ["O", 0.0926, 0.7879, 0.6636], ["Ba", 0.7067, 0.7904, 0.6818], ["Ba", 0.8196, 0.3464, 0.2817], ["O", 0.2688, 0.1957, 0.3457], ["Mg", 0.4887, 0.6097, 0.9545], ["Mg", 0.1461, 0.6365, 0.6374], ["O", 0.6288, 0.3748, 0.1472], ["O", 0.9117, 0.537, 0.2953], ["O", 0.2839, 0.6662, 0.2852], ["Mg", 0.7687, 0.0373, 0.2111], ["Mg", 0.0058, 0.291, 0.488], ["O", 0.3919, 0.0368, 0.0781], ["Mg", 0.4545, 0.0938, 0.9335], ["O", 0.9906, 0.5857, 0.5842], ["Mg", 0.5462, 0.2557, 0.2388], ["Ba", 0.9482, 0.9448, 0.7784], ["O", 0.5358, 0.4555, 0.9328], ["Mg", 0.8888, 0.4042, 0.9523], ["Mg", 0.3385, 0.6955, 0.4412], ["Mg", 0.6325, 0.081, 0.4131], ["O", 0.4536, 0.7009, 0.8243], ["Mg", 0.7558, 0.4682, 0.7786], ["O", 0.4109, 0.2678, 0.1296], ["Ba", 0.7399, 0.0852, 0.9465], ["Ba", 0.6104, 0.1324, 0.6796], ["O", 0.9191, 0.4283, 0.7954], ["Mg", 0.2411, 0.571, 0.1501], ["O", 0.2218, 0.4255, 0.2093], ["Mg", 0.6446, 0.7596, 0.161], ["O", 0.655, 0.3548, 0.7052], ["O", 0.9698, 0.3966, 0.0921], ["O", 0.4952, 0.6658, 0.4705], ["O", 0.8653, 0.2484, 0.9299], ["Mg", 0.1036, 0.7925, 0.0443], ["Mg", 0.3015, 0.7147, 0.9091], ["O", 0.7384, 0.1655, 0.5063], ["Mg", 0.9643, 0.2191, 0.0491], ["O", 0.8219, 0.7909, 0.8607], ["O", 0.7378, 0.5954, 0.6819], ["O", 0.4614, 0.3232, 0.3636], ["O", 0.6149, 0.6569, 0.0404], ["Mg", 0.8236, 0.567, 0.5413], ["O", 0.1531, 0.5101, 0.7416], ["O", 0.5524, 0.965, 0.9233], ["Ba", 0.5693, 0.5106, 0.3534], ["O", 0.8369, 0.9216, 0.3036], ["O", 0.3621, 0.8594, 0.451], ["Mg", 0.0947, 0.3358, 0.183], ["Mg", 0.8778, 0.0946, 0.5676], ["Mg", 0.6587, 0.4973, 0.0418], ["O", 0.1655, 0.0104, 0.7352], ["Mg", 0.0187, 0.4332, 0.6647], ["Mg", 0.4652, 0.8682, 0.8252], ["Mg", 0.9144, 0.253, 0.7706], ["Mg", 0.9531, 0.5714, 0.1445], ["O", 0.2676, 0.5875, 0.5439], ["O", 0.133, 0.3585, 0.5633], ["O", 0.8969, 0.0893, 0.1197], ["O", 0.0687, 0.7865, 0.3971]]}, "structure_after_r2scan": {"lattice_angstrom": [[12.015, -0.035, -0.026], [-0.035, 12.091, 0.056], [-0.026, 0.056, 11.959]], "sites_fractional": [["Mg", 0.3311, 0.3208, 0.2652], ["Mg", 0.8564, 0.8507, 0.1444], ["Mg", 0.5408, 0.9483, 0.0929], ["Ba", 0.9706, 0.6366, 0.8166], ["Mg", 0.1465, 0.2017, 0.6343], ["O", 0.4865, 0.0914, 0.4699], ["O", 0.5, 0.8348, 0.2081], ["O", 0.3038, 0.1436, 0.893], ["Mg", 0.1125, 0.1597, 0.3574], ["Mg", 0.2922, 0.1745, 0.0674], ["O", 0.3154, 0.876, 0.8768], ["Mg", 0.3784, 0.2083, 0.4681], ["O", 0.9041, 0.3187, 0.6058], ["O", 0.7064, 0.9137, 0.11], ["Mg", 0.3232, 0.0637, 0.73], ["Mg", 0.7847, 0.8719, 0.4453], ["O", 0.1127, 0.9835, 0.9759], ["Mg", 0.0546, 0.0214, 0.1281], ["O", 0.083, 0.2308, 0.786], ["Mg", 0.3709, 0.7473, 0.1675], ["O", 0.6431, 0.1242, 0.2527], ["O", 0.0398, 0.1353, 0.5155], ["O", 0.3838, 0.4028, 0.726], ["Mg", 0.1772, 0.8582, 0.7939], ["O", 0.7847, 0.5254, 0.9427], ["O", 0.3522, 0.6333, 0.0444], ["Mg", 0.8182, 0.6644, 0.3132], ["O", 0.6634, 0.693, 0.3001], ["Mg", 0.5235, 0.3239, 0.0275], ["O", 0.2998, 0.1635, 0.6061], ["O", 0.5483, 0.2209, 0.9017], ["Mg", 0.1472, 0.7618, 0.2514], ["Mg", 0.7476, 0.3253, 0.5638], ["O", 0.129, 0.2052, 0.0837], ["O", 0.2431, 0.8397, 0.1312], ["O", 0.8884, 0.9206, 0.5666], ["O", 0.831, 0.106, 0.7318], ["O", 0.6266, 0.9092, 0.4692], ["Ba", 0.2269, 0.3726, 0.8788], ["Mg", 0.5224, 0.3537, 0.8023], ["O", 0.8262, 0.7172, 0.4725], ["Mg", 0.9757, 0.7564, 0.5323], ["Mg", 0.2715, 0.9456, 0.0116], ["Mg", 0.7632, 0.6881, 0.9739], ["Mg", 0.4695, 0.9448, 0.5345], ["Mg", 0.1457, 0.1056, 0.8703], ["Ba", 0.3404, 0.9993, 0.2892], ["Ba", 0.1669, 0.9467, 0.5263], ["Mg", 0.2587, 0.4438, 0.6277], ["O", 0.0979, 0.6433, 0.1385], ["O", 0.014, 0.8612, 0.1598], ["Mg", 0.5575, 0.7879, 0.3751], ["O", 0.4585, 0.9691, 0.696], ["Ba", 0.4974, 0.5742, 0.6586], ["O", 0.7391, 0.4482, 0.4588], ["O", 0.0256, 0.296, 0.3268], ["Mg", 0.9967, 0.9094, 0.3174], ["Ba", 0.1094, 0.5249, 0.3874], ["O", 0.139, 0.7368, 0.8983], ["O", 0.8349, 0.693, 0.1265], ["O", 0.1108, 0.0182, 0.29], ["O", 0.0926, 0.7863, 0.6639], ["Ba", 0.7036, 0.7887, 0.6775], ["Ba", 0.8189, 0.349, 0.2813], ["O", 0.2681, 0.1942, 0.3442], ["Mg", 0.488, 0.6092, 0.9555], ["Mg", 0.1475, 0.6366, 0.6375], ["O", 0.6297, 0.3745, 0.1481], ["O", 0.9129, 0.5378, 0.2975], ["O", 0.2861, 0.6668, 0.2872], ["Mg", 0.7692, 0.0354, 0.2101], ["Mg", 0.0057, 0.2912, 0.4882], ["O", 0.3899, 0.0379, 0.0806], ["Mg", 0.454, 0.0959, 0.936], ["O", 0.9916, 0.5857, 0.5825], ["Mg", 0.5459, 0.2534, 0.2394], ["Ba", 0.9478, 0.9442, 0.7791], ["O", 0.5347, 0.4561, 0.9322], ["Mg", 0.8887, 0.4037, 0.9519], ["Mg", 0.3395, 0.6995, 0.4437], ["Mg", 0.6328, 0.079, 0.4113], ["O", 0.4529, 0.7028, 0.8259], ["Mg", 0.7564, 0.4675, 0.7765], ["O", 0.4104, 0.2683, 0.1287], ["Ba", 0.7394, 0.0865, 0.9455], ["Ba", 0.6095, 0.1326, 0.677], ["O", 0.9193, 0.4287, 0.7949], ["Mg", 0.2425, 0.5714, 0.1524], ["O", 0.2237, 0.4262, 0.2111], ["Mg", 0.643, 0.759, 0.1581], ["O", 0.6556, 0.3536, 0.7047], ["O", 0.9691, 0.3974, 0.0933], ["O", 0.4966, 0.6718, 0.4737], ["O", 0.8674, 0.2482, 0.93], ["Mg", 0.103, 0.7888, 0.0462], ["Mg", 0.3011, 0.7162, 0.9115], ["O", 0.7399, 0.1659, 0.5026], ["Mg", 0.9653, 0.2193, 0.0512], ["O", 0.8206, 0.7894, 0.8577], ["O", 0.74, 0.5951, 0.6805], ["O", 0.4621, 0.3211, 0.3641], ["O", 0.6157, 0.6561, 0.0387], ["Mg", 0.823, 0.5665, 0.5392], ["O", 0.1534, 0.5105, 0.7426], ["O", 0.5506, 0.9678, 0.9273], ["Ba", 0.5641, 0.5108, 0.3559], ["O", 0.8381, 0.9202, 0.3028], ["O", 0.3542, 0.8627, 0.4558], ["Mg", 0.0956, 0.3378, 0.1829], ["Mg", 0.8774, 0.0939, 0.5674], ["Mg", 0.6588, 0.4976, 0.0412], ["O", 0.1654, 0.0095, 0.7356], ["Mg", 0.0195, 0.4337, 0.6646], ["Mg", 0.4652, 0.87, 0.8278], ["Mg", 0.9153, 0.2535, 0.7696], ["Mg", 0.9533, 0.5712, 0.1451], ["O", 0.2694, 0.5885, 0.5452], ["O", 0.1338, 0.3597, 0.5627], ["O", 0.8976, 0.0891, 0.1201], ["O", 0.0697, 0.7861, 0.3972]]}, "run_times": ["r²SCAN and HSE06 on the channel in our DFT code, 2 runs (3 to 12 atoms): 22 to 28 s each on 16 vCPUs (AMD EPYC, Intel Xeon).", "melt, quench and vibrations of the glass with PET-MAD, 6 runs (120 atoms): 1,067 to 2,972 s each on 4 vCPUs (AMD EPYC, Intel Xeon).", "r²SCAN relaxation of the glass in our DFT code, 6 runs (120 atoms): 136 to 436 s each on 16 vCPUs (AMD EPYC, Intel Xeon).", "levels of the glass in our DFT code, once with HSE06 and twice with dielectric-dependent PBE0, 6 runs (120 atoms): 425 to 1,077 s each on 16 vCPUs (AMD EPYC, Intel Xeon).", "melt and quench of the film with PET-MAD, 16 runs (142 atoms): 2,231 to 6,253 s each on 4 vCPUs (AMD EPYC).", "relaxation of the sheet on the film with PET-MAD and D3, 16 runs (178 atoms): 315 to 728 s each on 4 vCPUs (AMD EPYC).", "r²SCAN+rVV10 relaxation of the stack in our DFT code, 16 runs (178 atoms): 97 to 326 s each on 16 vCPUs (AMD EPYC, Intel Xeon)."]}